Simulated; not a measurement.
{"property": "adsorption energy", "adsorbate": "SiH3(NMe2)", "adsorbate_name": "(dimethylamino)silane", "adsorbate_formula": "C2H9NSi", "surface": "bare rutile SnO₂(110)", "series": ["Adsorption of the dimethylaminosilanes on bare rutile SnO₂(110), changing the number of amino groups", "Adsorption of the monoaminosilanes on bare rutile SnO₂(110), changing the amino group", "Adsorption of SiH3(NMe2) on bare oxides, changing the oxide", "Adsorption of SiH3(NMe2) on the bare (110) faces of rutile oxides, changing the metal", "Adsorption of SiH3(NMe2) on rutile SnO₂(110), changing how the surface is ended"], "definition": "The energy of the slab with one adsorbate, less those of the relaxed clean slab and the free adsorbate, so that a negative one means binding. It has no zero-point, thermal or spin–orbit term.", "method": "Plane-wave PAW DFT, with a dipole correction and Gaussian smearing of 0.01 eV, extrapolated to none. r²SCAN+rVV10 relaxed the slabs at a cutoff of 570 eV with the Γ point. rev-vdW-DF2, RPBE-D3, HSE06-D3 and ωB97M-V are self-consistent single points on those structures, at 510 eV (570 for ωB97M-V). D3 is the dftd3 library's, with zero damping for RPBE and Becke–Johnson damping for HSE06. The free adsorbate is in a box, at Γ, relaxed from a conformer that the learned potential OrbMol chose. The DFT code's cutoffs are the middle of a smooth edge, and its single points have its search for lower electronic states. The slab's runs have no spin, and that with the adsorbate was tested for a magnetic state.", "slab": "The slab was cut from the bulk crystal, with 4 trilayers, of which the lowest 2 are held. Its back is bare and relaxed. Its cell has 96 O and 48 Sn, and one adsorbate on one side, which is 0.78 per nm².", "search": "The learned potential PET-MAD with D3 and another learned potential proposed poses from 240 starts and 48 further moves. DFT took a few steps in 13 trials, and went on to relax 4. The search was for the whole molecule, and didn't look for its reactions, whose products may lie much lower. Starts were put in contact, so a barrier may lie between the gas and a structure here.", "known_errors": "Against 25 measured energies of small molecules on bare MgO, TiO₂ and ZnO, r²SCAN+rVV10 passed our check. It missed them by 0.12 eV on average (20% of their mean), always binding too strongly, and changes between like cases by 0.08 eV (23%). The other methods' errors in the energies were 9% in rev-vdW-DF2, 17% in RPBE-D3, 24% in HSE06-D3 and 19% in ωB97M-V. None of those adsorbates had Si, so this case counts as unchecked. In 76 adsorptions of molecules on silicon and, less often, its oxide and nitride, mostly weak ones, the mean differences from our values corrected to CCSD(T) were 8% (0.05 eV) for r²SCAN+rVV10, 10% for rev-vdW-DF2, 12% for ωB97M-V, 15% for RPBE-D3 and 17% for HSE06-D3. In 70 random cases, two searches that were at least as thorough as this one differed by over 0.05 eV in five (by up to 1.2 eV, or about 50%), and in a sixth only one of them found a minimum with the molecule whole. So a lower structure is missed in a few per cent or more. In 25 cases, 1.3 to 2 times the area moved the energy by 0.02 eV on average (1%), and 0.19 at most. In 27 cases on nine crystalline faces, a slab half as thick again moved it by 0.01 eV on average (1%) and 0.08 at most, but on rutile TiO₂(110) the thickness moved it by up to 0.3 eV (12%).", "notes": ["Binding on this face changes with the number of layers. On the bare slab, split water is bound about 0.1 eV (6%) more weakly than with five or six."], "doubts": ["Some of these results are doubtful; see the notes after them."], "adsorption_energy_eV": {"r²SCAN+rVV10": -1.96, "rev-vdW-DF2": -1.69, "RPBE-D3": -1.36, "HSE06-D3": -1.88, "ωB97M-V": -1.83}, "agreement": "The 5 functionals agree on the sign. They span 0.60 eV, or 31% of r²SCAN+rVV10's value.", "lower_product_from_another_start": {"about": "So in r²SCAN+rVV10 the whole adsorbate is at best metastable. The barrier to this wasn't calculated and may be high, and other products may lie lower.", "mesh": "This state may have a partly filled band, so it and the clean slab also had single points with a Γ-centred 3×3 mesh. Those raise its energy in r²SCAN+rVV10 by 0.89 eV (20% of the first value), and give the values here. A rise from filling a band belongs to this coverage, and would be smaller for a more dilute adsorbate.", "binding": "It is split into C2H8NSi (bonded to the surface's O) and H (bonded to the surface's O). Within the adsorbate 1 Si–H bond opened.", "energy_from_the_same_zero_eV": {"r²SCAN+rVV10": -3.56, "rev-vdW-DF2": -3.83, "RPBE-D3": -3.42, "HSE06-D3": null, "ωB97M-V": null}, "why_null": {"HSE06-D3": "It was run only on the first mesh, which is too coarse for this state.", "ωB97M-V": "This state may have a partly filled band, which a hybrid with full exchange at long range doesn't suit."}, "the_same_on_the_first_mesh_which_is_too_coarse_eV": {"r²SCAN+rVV10": -4.45, "rev-vdW-DF2": -4.72, "RPBE-D3": -4.31, "HSE06-D3": -4.39, "ωB97M-V": null}}, "log10_of_the_desorption_rate_per_s": {"about": "Only an estimate, which takes the binding energy for the barrier. Its prefactor of 1e16 per second is assumed, and could be off by two or three powers of ten. Each 0.1 eV of error in the energy is about another, and r²SCAN+rVV10 mostly binds too strongly, so the true rate is probably higher, and may lie outside the range. A reaction may come first.", "150 °C": {"r²SCAN+rVV10": -7, "range_over_the_functionals": [-7, 0]}, "300 °C": {"r²SCAN+rVV10": -1, "range_over_the_functionals": [-1, 4]}}, "in_r²SCAN+rVV10": {"geometry": {"about": "A bond here is a distance within 0.4 Å of the sum of two covalent radii, or 0.3 Å with H.", "binding": "Its Si is bonded to 1 O of the surface; its N is bonded to 1 Sn of the surface.", "bonds_to_the_surface": {"adsorbate Si (which had bonds to 3 H and 1 N) to surface O (which had bonds to 2 Sn)": {"ang": [1.77], "bond_index_ICOBI": [0.59]}, "adsorbate N (which had bonds to 2 C and 1 Si) to surface Sn (which had bonds to 5 O)": {"ang": [2.26], "bond_index_ICOBI": [0.49]}}, "height_of_its_lowest_N_over_the_outermost_O_ang": 0.89, "its_most_changed_bonds_free_and_adsorbed_ang": {"Si–N": [[1.717, 1.917]], "Si–H": [[1.483, 1.524], [1.483, 1.524], [1.496, 1.512]], "C–N": [[1.45, 1.488], [1.45, 1.488]]}, "angles_free_and_adsorbed_deg": {"at its bonded N": [[112.9, 120.3, 120.3], [106.6, 109.4, 109.4]]}, "largest_move_in_the_slab_but_for_H_ang": {"Sn": 0.21}, "shortest_distance_to_its_periodic_images_ang": 7.54}, "parts_of_the_energy_eV": {"straining_the_slab": 0.78, "straining_the_adsorbate": 2.06, "joining_the_two_in_those_shapes": -4.8}, "rVV10's_term_within_the_whole_eV": -0.53, "bader_charges_e": {"net_on_the_adsorbate's_atoms": 0.44, "at_its_closest_bonds_before_and_after": {"adsorbate Si (which had bonds to 3 H and 1 N)": [2.9, 2.96], "surface O (which had bonds to 2 Sn)": [-1.22, -1.43], "adsorbate N (which had bonds to 2 C and 1 Si)": [-1.54, -1.38], "surface Sn (which had bonds to 5 O)": [2.53, 2.51]}}, "dipole_of_the_free_adsorbate_debye": 1.03, "shift_of_the_vacuum_level_on_adsorption_eV": -0.63, "other_relaxed_structures_on_the_first_mesh": [{"binding": "Its N is bonded to 1 Sn of the surface.", "closest_bonds": ["adsorbate N (which had bonds to 2 C and 1 Si) to surface Sn (which had bonds to 5 O), 2.37 Å"], "energy_from_the_same_zero_eV": -1.77}, {"binding": "1 of its H is bonded to 1 Sn of the surface.", "closest_bonds": ["adsorbate H (which had bonds to 1 Si) to surface Sn (which had bonds to 5 O), 2.00 Å"], "energy_from_the_same_zero_eV": -1.38}], "structure": {"about": "In Å, from the slab's nearest atom, with z along the outward normal.", "cell_ang": [[11.709, 0.0, 0.0], [4.018, 10.997, 0.0], [0.0, 0.0, 34.0]], "adsorbate": ["Si 0.67 -0.96 1.32", "H -0.60 -1.80 1.23", "H 1.90 -0.05 1.23", "H 0.57 -0.81 2.82", "C 3.09 -2.34 1.49", "N 1.74 -2.49 0.89", "C 1.13 -3.71 1.49", "H 3.70 -3.21 1.29", "H 2.98 -2.23 2.58", "H 3.57 -1.43 1.12", "H 1.74 -4.58 1.29", "H 1.06 -3.56 2.57", "H 0.12 -3.84 1.12"], "nearest_atoms_of_the_slab": ["O 0.00 0.00 0.00", "Sn 1.86 -2.66 -1.36", "O 2.54 1.97 -0.02", "O -2.72 -1.71 -0.02", "O 3.72 -5.33 -0.02", "O 1.22 -4.62 -1.38", "O 3.92 -2.73 -1.38", "O 2.47 -0.66 -1.38", "O -0.23 -2.54 -1.38", "Sn 1.30 1.05 -1.25", "Sn -1.43 -0.86 -1.25", "Sn -0.79 -4.48 -1.60", "Sn 4.48 -0.80 -1.60", "O 1.17 -7.21 0.01", "O 6.37 -3.58 0.01", "Sn 5.08 -4.47 -1.20", "Sn 2.46 -6.30 -1.20", "O -1.37 -6.42 -1.29", "O -2.81 -4.38 -1.28", "O 6.50 -0.92 -1.29", "O 5.08 1.14 -1.28"]}}, "orbital_levels_from_the_vacuum_eV": {"about": "A thin slab's edges differ from a thick crystal's, and may be those of either face. An empty level within 1.2 eV of the vacuum is left out.", "r²SCAN+rVV10": {"clean_slab_over_the_whole_zone": {"highest_filled": -7.83, "lowest_empty": -6.4}, "free_adsorbate": {"highest_filled": -5.36}, "with_the_adsorbate_on_the_mesh": {"highest_filled": -6.29, "lowest_empty": -5.72, "shares_of_those_on_the_adsorbate": [0.7, 0.07]}}, "HSE06": {"clean_slab_over_the_whole_zone": {"highest_filled": -8.64, "lowest_empty": -6.22}, "free_adsorbate": {"highest_filled": -6.06}, "with_the_adsorbate_on_the_mesh": {"highest_filled": -6.61, "lowest_empty": -5.74, "shares_of_those_on_the_adsorbate": [0.77, 0.04]}}}, "notes_on_the_results": {"doubts": ["In the product from another start the highest filled level lies on the slab, and in HSE06 is 1.9 eV above that of the clean one, when both are counted from the vacuum on the slab's far side. That is close to the clean one's gap on the relaxations' mesh (2.4 eV), given that a transfer of charge also shifts the bands. So electrons have probably gone into the slab's conduction band. That energy may then depend more than usual on the coverage and the functional, and a self-trapped state, which could be lower, wasn't searched for."]}, "runs_below": "They are those on the slab with its adsorbate, and any that ran out of memory. The references' had like inputs, and are left out with their warnings. The first steps were stopped after six on purpose, which the DFT code can call a failure.", "run_times": ["relaxations with a learned potential, and not DFT (157 atoms): 46 s on one shared H100.", "search for poses with the learned potential PET-MAD-S 1.6.0 and D3 (157 atoms): 1,298 s on 16 vCPUs (Intel Xeon).", "r²SCAN+rVV10 first steps from several poses in the DFT code, 4 runs (157 atoms): 361 to 763 s each on 8 vCPUs (AMD EPYC).", "r²SCAN+rVV10 relaxation, 3 runs (157 atoms): 158 to 990 s each on 8 vCPUs (AMD EPYC).", "run in the DFT code that needed more memory, 4 runs: 160 to 245 s each on 8 vCPUs (AMD EPYC).", "r²SCAN+rVV10 single point, 5 runs (157 atoms): 108 to 237 s each on 16 vCPUs (AMD EPYC).", "rev-vdW-DF2 and RPBE single points, 2 runs (157 atoms): 101 to 114 s each on 8 vCPUs (AMD EPYC).", "HSE06 single point, 2 runs (157 atoms): 21 to 23 s each on one H200.", "ωB97M-V single point, 2 runs (157 atoms): 32 to 36 s each on one H200.", "rev-vdW-DF2 single point (157 atoms): 141 s on 16 vCPUs (Intel Xeon).", "RPBE single point (157 atoms): 208 s on 16 vCPUs (Intel Xeon)."]}